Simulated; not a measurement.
{"material": "amorphous Zr₆₀Hf₂₅Al₁₅ oxide", "family": "amorphous high-κ oxides", "design": {"base": "Zr", "second": "Al", "second_percent": 15, "third": "Hf", "third_percent": 25, "fourth": null, "fourth_percent": 0, "nitrogen": 0}, "nominal_atomic_percent": {"Al": 5.13, "Hf": 8.55, "O": 65.81, "Zr": 20.51}, "method": "One cell of this glass, which learned potentials quenched from the melt and DFT then relaxed. One cell's values scatter about the glass's. Springs kept the hot anions from pairing. So fast a quench leaves more disorder than a real glass has, and the composition may really crystallise or unmix. VASP then calculated the cells in r²SCAN+rVV10 at one k-point, without spin. A cell counts as relaxed if no force is over 0.15 eV/Å. A learned potential proposes how the ions follow a strain or a field, and directions in which it slides are pinned. That can leave one cell's modulus a fifth too high. The moduli are Voigt's averages, an upper bound. Neighbours are counted within 1.32 times the cation's usual distance to its three nearest anions, and their means are over the cations. The mean bond length averages each kind of bond's median. The formation energy is from the elements' crystals and molecules, whose runs had their own cutoff and k-meshes, with no correction. The electrons' responses are plain r²SCAN's. The spectrum is of independent electrons on a finer mesh, with the empty bands raised by HSE06's shift. Tauc's line is fitted where α is 30,000 to 200,000 per cm, and no gap is given where it ends well below the cells' lowest transitions. The index is at 633 nm, from ε∞ in a finite field, with that spectrum's dispersion.", "check_against_measurements": {"summary": "Against measurements on dense films and bulk glasses of oxides and oxynitrides, this method's mean error, and its root-mean-square error in a change, were: density 1% low and 5% (45 cases); Young's modulus 18% low and 21% (29 cases); index 1% high and 3% (34 cases); dielectric constant κ 3% low and 37% (76 cases); Tauc gap 13% low and 23% (31 cases, and 1 with no value). Over amorphous materials of all sorts, they were 1% high and 2% for 50 bond lengths, and 1% high and 13% for 53 coordination numbers. No formation energy or thermal conductivity was compared.", "properties": {"density": {"bar": "met", "least_change_taken_as_resolved": "12%"}, "Young's modulus": {"bar": "missed, with an error in a change of 21% (23% among films), against a bar of 11% and 64% for predicting no change", "least_change_taken_as_resolved": "26%"}, "refractive index": {"bar": "missed, with an error in a change of 4.1% among films, against a bar of 3.5% and 19% for predicting no change", "least_change_taken_as_resolved": "7%"}, "dielectric constant κ": {"bar": "missed, with an error in a change of 37% (45% among films), against a bar of 15% and 90% for predicting no change", "least_change_taken_as_resolved": "57%"}, "Tauc gap": {"bar": "missed, with an error in a change of 23%, against a bar of 9% and 39% for predicting no change", "least_change_taken_as_resolved": "26%"}, "mean bond length": {"bar": "missed, with an error in a change of 2.7% among films, against a bar of 2% and 22% for predicting no change", "least_change_taken_as_resolved": "4%"}, "mean coordination number": {"bar": "missed, with an error in a change of 13% (15% among films), against a bar of 10% and 69% for predicting no change", "least_change_taken_as_resolved": "17%"}}}, "known_limit": "In the comparison with measurements, five of nine films with much La or Zr had a calculated κ of 1.6 to 1.8 times the measured one, though two of LaLuO₃ had a third too little. So a rise in κ that comes from adding either may not be real.", "atoms_in_the_cell": {"Al": 6, "Hf": 8, "O": 65, "Zr": 20}, "density_g_per_cm3": 6.099, "youngs_modulus_gpa": 120.957, "mean_coordination": 6.118, "mean_bond_length_angstrom": 2.073, "formation_energy_ev_per_atom": -3.599, "static_dielectric_constant": 19.804, "refractive_index": 2.085, "tauc_gap_ev": 5.378, "bulk_modulus_gpa": 95.968, "shear_modulus_gpa": 46.885, "electronic_dielectric_constant": 4.216, "hse06_gap_between_levels_at_gamma_ev": 5.307, "failures": [], "structure_from_the_learned_potential": {"cubic_cell_side_angstrom": 10.667, "positions_angstrom": {"Al": [[7.53, 5.517, 1.685], [5.129, 7.565, 6.69], [5.002, 4.184, 9.038], [2.001, 10.604, 3.917], [6.646, 5.205, 4.381], [0.944, 6.411, 0.224]], "Hf": [[10.323, 0.05, 8.777], [3.986, 2.852, 3.948], [4.391, 0.045, 6.025], [10.026, 4.007, 10.189], [2.945, 7.748, 3.881], [7.672, 2.009, 8.486], [2.881, 5.346, 6.667], [9.027, 8.404, 1.554]], "O": [[6.351, 5.234, 8.613], [3.162, 5.909, 2.65], [6.323, 0.786, 6.602], [10.598, 5.882, 9.584], [1.218, 8.929, 3.696], [6.542, 6.529, 5.776], [0.327, 7.843, 1.073], [9.053, 7.792, 3.639], [7.772, 1.748, 1.804], [9.899, 5.295, 2.908], [3.209, 8.533, 1.903], [5.23, 1.266, 4.381], [3.847, 1.074, 7.782], [9.022, 9.688, 0.018], [2.679, 4.091, 4.959], [10.368, 8.027, 5.9], [4.183, 6.558, 7.944], [7.032, 3.238, 6.996], [1.053, 4.888, 1.051], [8.852, 0.818, 7.428], [5.793, 9.062, 5.805], [1.425, 3.748, 7.146], [0.697, 0.341, 0.05], [3.81, 6.831, 5.499], [3.857, 9.125, 7.284], [7.145, 4.049, 2.855], [9.734, 10.11, 2.55], [0.112, 3.562, 4.38], [9.911, 5.66, 6.716], [6.878, 6.421, 3.118], [8.102, 6.872, 0.62], [0.507, 0.567, 4.769], [0.955, 8.908, 9.011], [6.063, 5.166, 0.699], [2.524, 7.101, 10.492], [8.258, 4.756, 5.045], [5.022, 8.254, 3.408], [6.299, 8.212, 8.143], [9.218, 1.648, 9.845], [9.246, 9.146, 8.011], [2.169, 0.304, 2.14], [1.024, 2.921, 9.904], [8.137, 9.62, 5.277], [8.837, 3.83, 8.605], [4.699, 3.053, 2.105], [8.42, 6.702, 8.414], [7.135, 9.103, 2.256], [8.536, 1.954, 4.398], [3.283, 1.839, 10.267], [6.686, 0.213, 9.01], [3.81, 4.643, 10.25], [3.316, 9.672, 4.663], [1.659, 6.739, 7.533], [8.529, 4.181, 0.861], [1.289, 6.315, 4.432], [3.457, 9.623, 10.096], [2.273, 2.954, 2.71], [3.879, 3.851, 7.722], [5.917, 2.702, 9.686], [10.447, 2.413, 1.676], [5.33, 7.677, 0.266], [5.505, 3.904, 4.836], [0.98, 1.15, 7.622], [2.819, 1.434, 5.028], [5.367, 0.436, 0.907]], "Zr": [[1.791, 9.315, 0.694], [9.303, 0.752, 1.069], [9.951, 6.253, 4.769], [4.109, 6.033, 0.871], [7.401, 9.769, 7.243], [10.044, 9.546, 4.554], [6.891, 8.252, 4.17], [1.386, 4.766, 3.071], [10.324, 7.352, 7.897], [6.81, 6.892, 9.606], [2.393, 2.459, 8.452], [4.752, 0.524, 9.634], [1.791, 2.012, 1.002], [6.822, 2.223, 5.248], [5.177, 9.216, 1.595], [2.875, 8.054, 8.587], [6.306, 2.949, 1.124], [9.088, 3.325, 3.044], [7.979, 5.087, 7.16], [1.102, 2.419, 5.631]]}}, "structure_relaxed_by_dft": {"cubic_cell_side_angstrom": 10.664, "positions_angstrom": {"Al": [[7.513, 5.515, 1.675], [5.124, 7.569, 6.692], [5.003, 4.178, 9.027], [2.008, 10.6, 3.92], [6.643, 5.201, 4.379], [0.936, 6.408, 0.228]], "Hf": [[10.329, 0.056, 8.773], [3.988, 2.848, 3.944], [4.392, 0.047, 6.019], [10.031, 3.992, 10.21], [2.945, 7.743, 3.883], [7.678, 2.019, 8.491], [2.871, 5.348, 6.658], [9.016, 8.401, 1.556]], "O": [[6.343, 5.226, 8.595], [3.169, 5.905, 2.657], [6.321, 0.786, 6.589], [10.579, 5.877, 9.593], [1.212, 8.922, 3.72], [6.539, 6.53, 5.772], [0.318, 7.845, 1.069], [9.058, 7.796, 3.63], [7.776, 1.748, 1.794], [9.922, 5.31, 2.907], [3.194, 8.528, 1.911], [5.23, 1.261, 4.368], [3.847, 1.082, 7.77], [9.016, 9.691, 0.023], [2.676, 4.08, 4.956], [10.35, 8.023, 5.903], [4.179, 6.557, 7.947], [7.064, 3.226, 6.979], [1.068, 4.886, 1.05], [8.85, 0.819, 7.434], [5.786, 9.059, 5.802], [1.424, 3.756, 7.141], [0.695, 0.35, 0.052], [3.815, 6.832, 5.505], [3.858, 9.136, 7.293], [7.133, 4.038, 2.861], [9.733, 10.112, 2.551], [0.103, 3.573, 4.382], [9.913, 5.652, 6.721], [6.882, 6.413, 3.113], [8.084, 6.874, 0.62], [0.513, 0.573, 4.769], [0.953, 8.913, 9.02], [6.053, 5.149, 0.688], [2.512, 7.099, 10.495], [8.256, 4.76, 5.038], [5.018, 8.234, 3.411], [6.289, 8.211, 8.138], [9.226, 1.663, 9.843], [9.247, 9.15, 8.013], [2.162, 0.296, 2.141], [1.036, 2.921, 9.901], [8.131, 9.611, 5.277], [8.826, 3.842, 8.627], [4.685, 3.052, 2.095], [8.408, 6.714, 8.41], [7.126, 9.092, 2.256], [8.551, 1.947, 4.384], [3.292, 1.83, 10.259], [6.686, 0.216, 8.997], [3.795, 4.636, 10.229], [3.322, 9.664, 4.658], [1.659, 6.738, 7.536], [8.522, 4.184, 0.874], [1.308, 6.308, 4.463], [3.454, 9.62, 10.104], [2.257, 2.941, 2.73], [3.883, 3.854, 7.708], [5.915, 2.703, 9.672], [10.452, 2.44, 1.653], [5.316, 7.667, 0.271], [5.502, 3.902, 4.831], [0.978, 1.161, 7.625], [2.822, 1.421, 5.014], [5.377, 0.434, 0.892]], "Zr": [[1.781, 9.314, 0.695], [9.315, 0.756, 1.068], [9.958, 6.258, 4.779], [4.097, 6.019, 0.864], [7.404, 9.766, 7.243], [10.035, 9.558, 4.553], [6.885, 8.237, 4.175], [1.392, 4.765, 3.079], [10.317, 7.35, 7.904], [6.794, 6.882, 9.598], [2.401, 2.469, 8.447], [4.751, 0.513, 9.618], [1.807, 2.014, 1.001], [6.831, 2.215, 5.23], [5.16, 9.212, 1.603], [2.88, 8.048, 8.594], [6.304, 2.934, 1.12], [9.091, 3.337, 3.037], [7.983, 5.084, 7.16], [1.105, 2.421, 5.621]]}}, "run_times": ["melt and quench on the learned potential PET-MAD-S 1.6 (with VASP's single points, to correct its pressure), 6 runs (97 to 100 atoms): 5,636 to 7,141 s each on 4 vCPUs (AMD EPYC, Intel Xeon).", "r²SCAN+rVV10 relaxation in VASP, 6 runs (97 to 100 atoms): 301 to 1,081 s each on 16 vCPUs (AMD EPYC).", "r²SCAN response to a field in VASP, 4 runs (99 to 100 atoms): 889 to 1,999 s each on 16 vCPUs (AMD EPYC, Intel Xeon).", "r²SCAN+rVV10 force constants in VASP, 4 runs (99 to 100 atoms): 461 to 961 s each on 16 vCPUs (AMD EPYC, Intel Xeon).", "r²SCAN+rVV10 elastic constants in VASP, 6 runs (97 to 100 atoms): 634 to 1,203 s each on 16 vCPUs (AMD EPYC, Intel Xeon).", "HSE06 levels in VASP, 4 runs (99 to 100 atoms): 193 to 372 s each on 16 vCPUs (AMD EPYC, Intel Xeon).", "r²SCAN optical spectrum in VASP, 4 runs (99 to 100 atoms): 485 to 941 s each on 16 vCPUs (AMD EPYC, Intel Xeon)."]}